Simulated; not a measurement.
{"formula": "C17H15BF2N2O2", "space_group": "P-1", "property": "electric field gradients and quadrupole couplings", "method": {"name": "r²SCAN+rVV10", "program": "dft", "known_error": "In our tests on 74 crystals, 83 quadrupole couplings of various elements lay typically 10% from the measured ones, and within 25% four times in five, though small ones can be far off."}, "notes": ["The gradients are for atoms at rest. Vzz is the tensor's principal value of largest size. A coupling is the size of eQVzz/h, for the isotope's tabulated quadrupole moment Q (Stone, IAEA, INDC(NDS)-0833, 2021). A site's number counts its element's sites in the structure's order.", "Our tests had no ²H, and no ¹⁴N in a molecule. Where water or a CH₃, NH₃ or NH₄ group turns, a measured coupling is an average, and can be far smaller."], "caution": "Some of these results are doubtful; see the notes after them.", "values": {"sites": {"C1": {"Vzz_1e21_V_per_m2": 3.27, "asymmetry": 0.1}, "C2": {"Vzz_1e21_V_per_m2": 3.02, "asymmetry": 0.05}, "C3": {"Vzz_1e21_V_per_m2": 3.04, "asymmetry": 0.07}, "C4": {"Vzz_1e21_V_per_m2": 3.23, "asymmetry": 0.12}, "C5": {"Vzz_1e21_V_per_m2": 3.23, "asymmetry": 0.16}, "C6": {"Vzz_1e21_V_per_m2": 2.17, "asymmetry": 0.75}, "C7": {"Vzz_1e21_V_per_m2": -3.28, "asymmetry": 0.41}, "C8": {"Vzz_1e21_V_per_m2": 3.41, "asymmetry": 0.71}, "C9": {"Vzz_1e21_V_per_m2": 1.78, "asymmetry": 0.56}, "C10": {"Vzz_1e21_V_per_m2": 4.06, "asymmetry": 0.15}, "C11": {"Vzz_1e21_V_per_m2": 3.0, "asymmetry": 0.15}, "C12": {"Vzz_1e21_V_per_m2": 2.14, "asymmetry": 0.31}, "C13": {"Vzz_1e21_V_per_m2": 2.54, "asymmetry": 0.32}, "C14": {"Vzz_1e21_V_per_m2": 3.18, "asymmetry": 0.11}, "C15": {"Vzz_1e21_V_per_m2": -3.72, "asymmetry": 0.09}, "C16": {"Vzz_1e21_V_per_m2": 2.04, "asymmetry": 0.29}, "C17": {"Vzz_1e21_V_per_m2": 4.63, "asymmetry": 0.06}, "H1": {"Vzz_1e21_V_per_m2": 2.92, "asymmetry": 0.05, "isotope": "2H", "quadrupole_coupling_size_MHz": 0.202, "highest_NQR_line_MHz": 0.154}, "H2": {"Vzz_1e21_V_per_m2": 2.82, "asymmetry": 0.06, "isotope": "2H", "quadrupole_coupling_size_MHz": 0.195, "highest_NQR_line_MHz": 0.149}, "H3": {"Vzz_1e21_V_per_m2": 2.9, "asymmetry": 0.05, "isotope": "2H", "quadrupole_coupling_size_MHz": 0.2, "highest_NQR_line_MHz": 0.153}, "H4": {"Vzz_1e21_V_per_m2": 2.87, "asymmetry": 0.04, "isotope": "2H", "quadrupole_coupling_size_MHz": 0.199, "highest_NQR_line_MHz": 0.151}, "H5": {"Vzz_1e21_V_per_m2": 2.89, "asymmetry": 0.04, "isotope": "2H", "quadrupole_coupling_size_MHz": 0.2, "highest_NQR_line_MHz": 0.152}, "H6": {"Vzz_1e21_V_per_m2": 2.71, "asymmetry": 0.06, "isotope": "2H", "quadrupole_coupling_size_MHz": 0.188, "highest_NQR_line_MHz": 0.144}, "H7": {"Vzz_1e21_V_per_m2": 2.85, "asymmetry": 0.09, "isotope": "2H", "quadrupole_coupling_size_MHz": 0.197, "highest_NQR_line_MHz": 0.152}, "H8": {"Vzz_1e21_V_per_m2": 2.9, "asymmetry": 0.08, "isotope": "2H", "quadrupole_coupling_size_MHz": 0.2, "highest_NQR_line_MHz": 0.154}, "H9": {"Vzz_1e21_V_per_m2": 2.79, "asymmetry": 0.07, "isotope": "2H", "quadrupole_coupling_size_MHz": 0.193, "highest_NQR_line_MHz": 0.148}, "H10": {"Vzz_1e21_V_per_m2": 2.77, "asymmetry": 0.08, "isotope": "2H", "quadrupole_coupling_size_MHz": 0.192, "highest_NQR_line_MHz": 0.147}, "H11": {"Vzz_1e21_V_per_m2": 2.7, "asymmetry": 0.08, "isotope": "2H", "quadrupole_coupling_size_MHz": 0.186, "highest_NQR_line_MHz": 0.143}, "H12": {"Vzz_1e21_V_per_m2": 2.85, "asymmetry": 0.06, "isotope": "2H", "quadrupole_coupling_size_MHz": 0.197, "highest_NQR_line_MHz": 0.151}, "H13": {"Vzz_1e21_V_per_m2": 2.89, "asymmetry": 0.09, "isotope": "2H", "quadrupole_coupling_size_MHz": 0.2, "highest_NQR_line_MHz": 0.154}, "H14": {"Vzz_1e21_V_per_m2": 2.75, "asymmetry": 0.1, "isotope": "2H", "quadrupole_coupling_size_MHz": 0.19, "highest_NQR_line_MHz": 0.148}, "H15": {"Vzz_1e21_V_per_m2": 2.68, "asymmetry": 0.09, "isotope": "2H", "quadrupole_coupling_size_MHz": 0.185, "highest_NQR_line_MHz": 0.143}, "B": {"Vzz_1e21_V_per_m2": 0.25, "asymmetry": 0.82, "Vzz_axis": "at 86° to its shortest bond (to F)", "isotope": "11B", "quadrupole_coupling_size_MHz": 0.246, "highest_NQR_line_MHz": 0.136}, "O1": {"Vzz_1e21_V_per_m2": 13.0, "asymmetry": 0.13, "isotope": "17O", "quadrupole_coupling_size_MHz": 8.04, "highest_NQR_line_MHz": 2.4}, "O2": {"Vzz_1e21_V_per_m2": 16.7, "asymmetry": 0.6, "isotope": "17O", "quadrupole_coupling_size_MHz": 10.3, "highest_NQR_line_MHz": 2.92}, "N1": {"Vzz_1e21_V_per_m2": 8.52, "asymmetry": 0.84, "isotope": "14N", "quadrupole_coupling_size_MHz": 4.21, "highest_NQR_line_MHz": 4.05}, "N2": {"Vzz_1e21_V_per_m2": 5.17, "asymmetry": 0.19, "isotope": "14N", "quadrupole_coupling_size_MHz": 2.56, "highest_NQR_line_MHz": 2.04}, "F1": {"Vzz_1e21_V_per_m2": 14.7, "asymmetry": 0.13}, "F2": {"Vzz_1e21_V_per_m2": 14.7, "asymmetry": 0.1}}}, "structure": {"cell": {"a": 7.35, "b": 10.014, "c": 10.939, "alpha": 113.15, "beta": 98.8, "gamma": 91.87}, "sites": [["C", "2i", 0.062, 0.3293, 0.3666], ["C", "2i", 0.0728, 0.2618, 0.4566], ["C", "2i", 0.0813, 0.2503, 0.233], ["C", "2i", 0.1041, 0.1156, 0.4137], ["C", "2i", 0.1129, 0.1049, 0.1901], ["C", "2i", 0.1256, 0.0367, 0.2804], ["C", "2i", 0.1601, 0.8841, 0.2343], ["C", "2i", 0.2437, 0.5698, 0.992], ["C", "2i", 0.2736, 0.4268, 0.9773], ["C", "2i", 0.3048, 0.3256, 0.8574], ["C", "2i", 0.3134, 0.1121, 0.9197], ["C", "2i", 0.3309, 0.1756, 0.8272], ["C", "2i", 0.3306, 0.9666, 0.8862], ["C", "2i", 0.3705, 0.0855, 0.7005], ["C", "2i", 0.3709, 0.8788, 0.7595], ["C", "2i", 0.3906, 0.9387, 0.6657], ["C", "2i", 0.426, 0.6429, 0.611], ["H", "2i", 0.0373, 0.443, 0.3984], ["H", "2i", 0.0549, 0.3218, 0.5601], ["H", "2i", 0.068, 0.3024, 0.1626], ["H", "2i", 0.1112, 0.062, 0.4827], ["H", "2i", 0.1252, 0.0413, 0.0864], ["H", "2i", 0.2434, 0.6015, 0.9076], ["H", "2i", 0.2716, 0.4, 0.0641], ["H", "2i", 0.2848, 0.1785, 0.0186], ["H", "2i", 0.3103, 0.3611, 0.7758], ["H", "2i", 0.314, 0.9162, 0.9557], ["H", "2i", 0.3122, 0.6327, 0.5298], ["H", "2i", 0.3875, 0.1333, 0.6291], ["H", "2i", 0.4189, 0.8722, 0.5666], ["H", "2i", 0.4408, 0.5382, 0.6177], ["H", "2i", 0.4455, 0.3178, 0.4083], ["B", "2i", 0.2122, 0.6673, 0.2483], ["O", "2i", 0.1733, 0.8201, 0.3202], ["O", "2i", 0.3887, 0.7386, 0.739], ["N", "2i", 0.1807, 0.8071, 0.1098], ["N", "2i", 0.2135, 0.6706, 0.1048], ["F", "2i", 0.0734, 0.5683, 0.2442], ["F", "2i", 0.3818, 0.6401, 0.3035]], "relaxed_in": "r²SCAN+rVV10", "starting_structure": "a measured one from the Crystallography Open Database"}, "ground_state": {"method": "r²SCAN+rVV10", "program": "dft", "energy_above_hull_meV_per_atom": 236, "magnetic_order": "none"}, "notes_on_the_results": {"notes": ["By Löwdin's projections, B's p orbital along the axis of Vzz holds 0.60 electrons, and the two across it 0.53 each on average. These counts move charge from anions to cations, so they compare only between sites with like neighbours, and to about 0.03 electron. In our tests an imbalance of under 0.2 electron followed the gradient poorly.", "Where the asymmetry is near 1, Vzz's sign and axis say little.", "The remaining notes are on the crystal's structure and ground state.", "Its volume ends 8% smaller than in the measured structure from which it began. The calculation leaves out thermal and zero-point expansion.", "In our tests on crystals of molecules, so narrow a gap in r²SCAN+rVV10 was typically 25 to 40% narrower than HSE06's, which may itself be too narrow."]}, "run_times": {"this_property": ["r²SCAN+rVV10 single point with electric field gradients (78 atoms, 60 k-points): 49 s on 16 vCPUs (Intel Xeon).", "r²SCAN+rVV10 single point (78 atoms, 60 k-points): 86 s on 16 vCPUs (Intel Xeon).", "Together these used 36 vCPU-minutes."]}}